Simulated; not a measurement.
{"formula": "C12H12Dy2N2O16", "space_group": "P-1", "property": "surface energy and band edges", "of": {"face": "(1 0 1)", "termination": "half a plane of H, with O at 0.32 Å beneath it as cut"}, "method": {"name": "r²SCAN+rVV10 on a slab, with HSE06 for the band edges that are marked so", "program": "our DFT code", "known_error": "In our tests on ten faces, ionisation energies were on average 0.4 eV off in HSE06 and 0.8 in r²SCAN, and up to 1.1 and 1.7 too low (MgO), and seven faces' affinities 0.3 and 0.4 eV off on average, and up to 0.9 and 1.2; the surface energy is untested."}, "notes": ["The band edges are the crystal's own, and leave out the face's states in the gap.", "The cut leaves half of one plane on each side, and a face that ends in a whole plane can have very different values.", "The cut breaks 2.0 Dy–O (2.24 Å) bonds per nm², besides 3.9 H···O (1.79 to 1.88 Å) hydrogen bonds, for the two new faces together.", "The band edges leave out the 4f levels of Dy, which may really lie in the gap and set the ionisation energy or the affinity.", "The slab is bare and stoichiometric. A learned potential (PET-OMat) chose its cut and starting positions, from which r²SCAN+rVV10 relaxed it, with its middle held. A reconstruction may have been missed.", "The remaining notes are on the crystal's structure and ground state.", "Dy is calculated as trivalent, with its 4f electrons held in the core, so their moment and levels are left out. Its PAW file is pslibrary's, regenerated with an added f projector that was set by agreement with VASP.", "The gap in r²SCAN+rVV10 is usually too narrow, but the 4f levels that are left out, above all Pr's and Tb's, can really lie inside a wide gap, and make the real one narrower still."], "caution": "Some of these results are doubtful; see the notes after them.", "values": {"surface_energy_J_per_m2": 0.3, "ionisation_energy_eV": 7.04, "electron_affinity_eV": 3.38, "ionisation_energy_hse06_eV": 7.77, "electron_affinity_hse06_eV": 2.9, "gap_at_face_eV": 3.16, "filled_surface_states_above_valence_top_eV": 0.5, "tensile_surface_stress_averaged_over_directions_N_per_m": 0.5, "outer_atoms_move_out_from_slab_middle_A": {"H": {"least": -0.1, "greatest": 0.47}}}, "structure": {"cell": {"a": 6.619, "b": 7.749, "c": 9.122, "alpha": 95.53, "beta": 112.1, "gamma": 94.25}, "sites": [["N", "2i", 0.0673, 0.3758, 0.4104], ["H", "2i", 0.0204, 0.8246, 0.7814], ["H", "2i", 0.0384, 0.7774, 0.4503], ["H", "2i", 0.068, 0.435, 0.908], ["H", "2i", 0.1071, 0.239, 0.8874], ["H", "2i", 0.2391, 0.2944, 0.272], ["H", "2i", 0.2473, 0.7375, 0.6281], ["Dy", "2i", 0.379, 0.7655, 0.2153], ["C", "2i", 0.0971, 0.6778, 0.5283], ["C", "2i", 0.1253, 0.2372, 0.32], ["C", "2i", 0.1621, 0.5387, 0.4347], ["C", "2i", 0.2363, 0.0996, 0.4208], ["C", "2i", 0.3897, 0.0372, 0.9832], ["C", "2i", 0.417, 0.5304, 0.9244], ["O", "2i", -0.0048, 0.6833, 0.0951], ["O", "2i", 0.2404, 0.956, 0.3475], ["O", "2i", 0.3023, 0.5818, 0.38], ["O", "2i", 0.2804, 0.9918, 0.0614], ["O", "2i", 0.2824, 0.6263, 0.9461], ["O", "2i", 0.3148, 0.1363, 0.5702], ["O", "2i", 0.3378, 0.139, 0.8788], ["O", "2i", 0.4257, 0.4771, 0.7936]], "relaxed_in": "r²SCAN+rVV10", "starting_structure": "a measured one from the Crystallography Open Database", "slab": {"atoms": 220, "thickness_A": 21.1, "surface_cell": {"a": 7.75, "b": 13.13, "gamma": 91.7}}}, "ground_state": {"method": "r²SCAN+rVV10", "program": "our DFT code", "energy_above_hull_meV_per_atom": 122, "magnetic_order_without_4f_moments": "none"}, "notes_on_the_results": {"notes": ["Relaxing moves H atoms by up to 1.6 Å, so the values are of a face that has rearranged, and may no longer end as it was cut."]}, "run_times": {"this_property": ["The learned potential PET-OMat, first guess at the structure, which DFT may not use (44 atoms): 22 s on 4 vCPUs (Intel Xeon).", "The learned potential PET-OMat, screening and relaxations of candidate slabs, 4 runs: from 5.2 min (at most 128 atoms, 1 face) to 20 min (at most 200 atoms, 9 faces) on 16 vCPUs, summing to 43 min.", "Our DFT code, r²SCAN+rVV10 relaxation in a fixed cell, 6 runs (6 k-points, cell with vacuum): from 80 s (88 atoms, 11 steps) to 3.3 min (132 atoms, 9 steps) on 16 vCPUs (Intel Xeon), summing to 15 min.", "Our DFT code, r²SCAN+rVV10 single point, 13 runs: from 17 s (44 atoms, 36 k-points) to 2.2 min (132 atoms, 9 k-points, cell with vacuum) on 16 vCPUs, summing to 11 min.", "Our DFT code, r²SCAN+rVV10 single point with band energies, 5 runs: from 7 s (44 atoms, 12 k-points, bands at 1 k-point) to 5.0 min (220 atoms, 6 k-points, bands at 17 k-points, cell with vacuum) on 16 vCPUs, summing to 7.6 min.", "Our DFT code, HSE06 single point with band energies (44 atoms, 12 k-points, bands at 2 k-points): 3.1 min on 16 vCPUs (Intel Xeon).", "Our DFT code, HSE06 single point (132 atoms, 2 k-points, cell with vacuum): 46 min on 32 vCPUs (Intel Xeon).", "Our DFT code, HSE06 single point, 2 runs (88 atoms, 4 k-points, cell with vacuum): 33 min to 1.9 h each on 16 vCPUs (Intel Xeon).", "Together these used 85 vCPU-hours.", "These runs were for 3 cuts of its faces together."]}}